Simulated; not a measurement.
{"formula": "Na2SnTeO6", "space_group": "P2_1/c", "property": "band gap under pressure", "method": {"name": "r²SCAN, from cells of slightly less and more volume with the shape and atoms relaxed, at 0 K", "program": "dft", "known_error": "In our tests of r²SCAN on nine mostly stiff crystals without moments, the gap's dE/d ln V was on average 1.0 eV from the measured one and its dE/dP 7 meV per GPa, though a soft crystal's error per GPa can be many times that."}, "notes": ["The slopes leave out spin–orbit coupling, which can change them.", "The remaining notes are on the crystal's structure and ground state.", "A real form can lie above another if it is made at high pressure or temperature. DFT can also misrank two forms, as r²SCAN puts rutile above anatase, and hcp Co above bcc.", "The gap of an oxide of Zn, Cd, In or tetravalent Sn in r²SCAN is often half the real one."], "structure": {"cell": {"a": 5.405, "b": 5.483, "c": 9.41, "beta": 125.07}, "sites": [["Na", "4e", 0.2406, 0.0409, 0.7498], ["Sn", "2a", 0, 0, 0], ["Te", "2d", 0.5, 0, 0.5], ["O", "4e", 0.1664, 0.1966, 0.4547], ["O", "4e", 0.2601, 0.7131, 0.4526], ["O", "4e", 0.3487, 0.0251, 0.2589]], "relaxed_in": "r²SCAN", "starting_structure": "a measured one from the Crystallography Open Database"}, "values": {"gap_slope_with_pressure_meV_per_GPa": 70.8, "gap_slope_with_log_volume_eV": -10.0, "least_direct_gap_slope_with_log_volume_eV": -10.0, "hydrostatic_bulk_modulus_GPa": 142}, "ground_state": {"method": "r²SCAN", "program": "dft", "energy_above_hull_meV_per_atom": 43, "band_gap_eV": 2.07, "band_gap_with_spin_orbit_eV": 2.08, "magnetic_order": "none"}, "notes_on_the_results": {"notes": ["With 2% less and more volume (steps of 0.02 in ln V), and the shape and atoms relaxed, the pressure changes by +2.95 and −2.73 GPa, which is a bulk modulus of 142 GPa. Each 1% of volume changes a by 0.37%, b by 0.28% and c by 0.36%, and the angles too.", "The r²SCAN gap changes by +205 meV when squeezed and by −197 meV when stretched, so dE/d ln V is −10.05 eV and dE/dP is 70.8 meV per GPa.", "The gap stays direct, so the least direct gap has nearly the same slope.", "The remaining notes are on the crystal's structure and ground state.", "The crystal lies 43 meV per atom above another structure of this formula, one from our own calculations in space group R3."]}, "run_times": {"this_property": ["r²SCAN relaxation in a fixed cell, 7 runs (20 atoms, 200 k-points): from 14 s (1 step) to 27 s (4 steps) on 16 vCPUs (AMD EPYC), summing to 2.5 min.", "r²SCAN single point with band energies, 3 runs (20 atoms, 36 k-points, bands at 66 k-points): 10 to 12 s each on 16 vCPUs (AMD EPYC), summing to 33 s.", "Together these used 49 vCPU-minutes."]}}